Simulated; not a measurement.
{"guest": "W", "face": "C54-TiSi₂(111)", "about": "W in place of Si, from the face inwards. That bears on whether it gathers at the face of a growing film of TiSi2, or is buried in it. The face was cut from the crystal with a = 4.81, b = 8.27, c = 8.54 Å, with Si outermost.", "method": "Plane-wave PAW DFT in VASP 6.6.1, with its usual datasets at 450 eV. rev-vdW-DF2 made the structures, from the proposals of the learned potential PET-MAD. RPBE, BEEF-vdW and r²SCAN+rVV10 are single points on those, with all lengths scaled to each one's own lattice. The face is an ideal one, in a small cell with no other defect, and energies are electronic unless they say otherwise. The slab is Ti18Si36, 10.6 Å thick with its lowest 15 atoms held, in a cell of 0.68 nm² by 24.4 Å. Its k-mesh is 3×2 shifted for structures and 5×4 shifted for energies, which are extrapolated from a Gaussian smearing of 0.2 eV, and have a dipole correction. The slab's runs have no spin, and each state was tested for a magnet from one start in rev-vdW-DF2. As the clean slab relaxed, an atom moved by 1.07 Å from the ideal cut. Against rev-vdW-DF2's, lengths are +0.7% in RPBE, -0.1% in BEEF-vdW, -0.4% in r²SCAN+rVV10. The guest is counted from solid W, and the atom that it replaces from solid Si, which needn't be in equilibrium with this compound.", "search": "One Si atom was replaced in each of 4 of its planes. At each site, PET-MAD relaxed 32 starts up to 1.5 Å off the site, and DFT the lowest one or two that stayed within 2.4 Å of it and left the other atoms on theirs. Any structure in which whole planes of the film had slid was set aside, even if lower, since these values are for the unfaulted film. The guest may be lower between the atoms, on top of the face, or where a neighbour has filled the site, none of which is sought here, and nor is any barrier.", "known_errors": ["Our check against measurements, mostly quoted ones, had only lone atoms in pure metals, with no halogen and only two on a lattice site. It added the interstitials' zero-point energies. For the deepest H's energy against the enthalpy of solution in the bulk, in 14 cases (H), rev-vdW-DF2 was off by a mean 0.11 eV (24% of their mean size), and by 21% in the changes between them, which met our mark. The first figure is 42% in RPBE, 52% in BEEF-vdW and 23% in r²SCAN+rVV10. For the face's state against the deepest, beside the enthalpy of segregation, in 15 cases (C, S, Si and H), rev-vdW-DF2 was off by a mean 0.29 eV (23% of their mean size), and by 56% in the changes between them, which missed our mark. The first figure is 25% in RPBE, 25% in BEEF-vdW and 30% in r²SCAN+rVV10. Those on a lattice site were off by 0.70 eV (50%) and 0.75 eV (79%), against measurements that we had marked beforehand as weak.", "In random samples, the differences between a case's states and tops moved by a mean 0.01 eV (1% of their mean size) and at most 0.10 eV, in 174 cases, with two more k-points each way in rev-vdW-DF2. Lone atoms' formation energies then moved by a mean 0.01 eV (1% of their mean size) and at most 0.14 eV, in 171 cases. The Bader charges' grid wasn't tested.", "Our DFT code, a second code with its own datasets, differed on the energies between states and tops by a mean 0.02 eV (1% of their mean size) and at most 0.14 eV, in 122 cases, and in r²SCAN+rVV10 by a mean 0.02 eV (1% of their mean size) and at most 0.15 eV, in 122 cases. It didn't repeat the formation energies.", "On lattice sites, a larger slab moved those differences in rev-vdW-DF2 by a mean 0.11 eV (13% of their mean size) and at most 0.53 eV, in 18 cases, and the formation energies by a mean 0.09 eV (5% of their mean size) and at most 0.59 eV, in 20 cases.", "Between the atoms, a larger slab moved those differences in rev-vdW-DF2 by a mean 0.08 eV (4% of their mean size) and at most 0.37 eV, in 9 cases, and the formation energies by a mean 0.05 eV (4% of their mean size) and at most 0.20 eV, in 9 cases.", "With three times the starts, on the same potential, 1 of 119 states and 1 of 15 tops were new or over 0.05 eV lower."], "sites": [{"site_under_the_outermost_atoms_Å": 0.0, "the_guest_lies": "in the site", "formation_energy_eV": {"rev-vdW-DF2": 2.56, "RPBE": 2.5, "BEEF-vdW": 2.56, "r²SCAN+rVV10": 2.76, "range": "0.26 eV, 10% of their mean size", "signs": "agree"}, "energy_over_that_at_4.4_Å_eV": {"rev-vdW-DF2": 0.62, "RPBE": 0.61, "BEEF-vdW": 0.6, "r²SCAN+rVV10": 0.74, "range": "0.14 eV, 22% of their mean size", "signs": "agree"}, "in_rev-vdW-DF2": {"move_off_the_site_Å": 0.22, "height_over_the_clean_face's_outermost_atoms_Å": -0.06, "nearest_neighbours_Å": {"Si": [2.39, 2.48], "Ti": [2.49, 2.57, 2.7]}, "bader_charge_e": -0.54, "largest_move_of_a_film_atom_Å": 0.23, "it_and_its_neighbours_Å": "W 0.00 0.00 -0.06; Si 0.30 0.34 -2.40; Si 0.49 2.40 -0.42; Ti -1.88 1.36 -0.97; Ti 1.83 -1.55 -1.00; Ti -1.27 -1.65 -1.78"}}, {"site_under_the_outermost_atoms_Å": 0.6, "the_guest_lies": "in the site", "formation_energy_eV": {"rev-vdW-DF2": 2.65, "RPBE": 2.58, "BEEF-vdW": 2.71, "r²SCAN+rVV10": 2.8, "range": "0.22 eV, 8% of their mean size", "signs": "agree"}, "energy_over_that_at_4.4_Å_eV": {"rev-vdW-DF2": 0.7, "RPBE": 0.69, "BEEF-vdW": 0.75, "r²SCAN+rVV10": 0.79, "range": "0.10 eV, 14% of their mean size", "signs": "agree"}, "in_rev-vdW-DF2": {"move_off_the_site_Å": 0.69, "height_over_the_clean_face's_outermost_atoms_Å": -1.3, "nearest_neighbours_Å": {"Si": [2.46, 2.51, 2.58, 2.59], "Ti": [2.57, 2.59, 2.6, 2.61]}, "bader_charge_e": -0.62, "largest_move_of_a_film_atom_Å": 0.27, "it_and_its_neighbours_Å": "W 0.00 0.00 -1.30; Si 0.87 1.14 -3.29; Si 0.05 -2.27 -2.37; Ti -2.30 -1.07 -0.92; Si -0.03 -2.22 0.01; Ti -1.48 2.05 -1.83; Si -1.58 -0.09 -3.35; Ti 1.64 2.00 -1.01; Ti 2.32 -1.10 -1.76"}}, {"site_under_the_outermost_atoms_Å": 3.1, "the_guest_lies": "in the site", "formation_energy_eV": {"rev-vdW-DF2": 1.44, "RPBE": 1.37, "BEEF-vdW": 1.43, "r²SCAN+rVV10": 1.43, "range": "0.07 eV, 5% of their mean size", "signs": "agree"}, "energy_over_that_at_4.4_Å_eV": {"rev-vdW-DF2": -0.51, "RPBE": -0.52, "BEEF-vdW": -0.53, "r²SCAN+rVV10": -0.58, "range": "0.07 eV, 13% of their mean size", "signs": "agree"}, "in_rev-vdW-DF2": {"move_off_the_site_Å": 0.23, "height_over_the_clean_face's_outermost_atoms_Å": -2.98, "nearest_neighbours_Å": {"Ti": [2.61, 2.66, 2.72, 2.85, 2.89], "Si": [2.62, 2.63, 2.67, 2.7, 2.77, 2.93, 2.94, 3.17]}, "bader_charge_e": -0.25, "largest_move_of_a_film_atom_Å": 0.2, "it_and_its_neighbours_Å": "W 0.00 0.00 -2.98; Ti 0.79 1.25 -0.83; Si 1.49 2.12 -3.37; Si -2.43 -0.87 -3.47; Ti -0.25 -1.96 -4.76; Si -0.81 -0.64 -0.52; Si 2.09 -1.00 -4.37; Ti 1.43 -1.89 -1.64; Si -1.56 1.87 -4.30; Ti 0.64 1.00 -5.57; Ti -2.37 1.07 -1.74; Si 2.85 0.16 -2.33; Si -0.89 -2.74 -2.38; Si -0.72 3.02 -2.33"}}, {"site_under_the_outermost_atoms_Å": 4.4, "the_guest_lies": "in the site", "formation_energy_eV": {"rev-vdW-DF2": 1.95, "RPBE": 1.89, "BEEF-vdW": 1.96, "r²SCAN+rVV10": 2.01, "range": "0.12 eV, 6% of their mean size", "signs": "agree"}, "in_rev-vdW-DF2": {"move_off_the_site_Å": 0.22, "height_over_the_clean_face's_outermost_atoms_Å": -4.42, "nearest_neighbours_Å": {"Si": [2.53, 2.61, 2.64, 2.72, 2.78, 3.05, 3.06], "Ti": [2.58, 2.62, 2.64, 2.88, 2.91]}, "bader_charge_e": -0.31, "largest_move_of_a_film_atom_Å": 0.14, "it_and_its_neighbours_Å": "W 0.00 0.00 -4.42; Si 1.07 0.94 -2.33; Ti -2.29 -1.17 -4.70; Si 0.00 -2.12 -5.93; Ti 1.75 1.92 -4.68; Ti -1.41 1.87 -5.63; Si -2.12 0.90 -3.13; Si 0.90 0.82 -6.85; Si 1.54 -1.94 -3.17; Ti 2.36 -1.16 -5.61; Ti -0.61 -0.99 -1.75; Si -0.48 2.85 -3.43; Si -1.39 -0.20 -7.14"}}], "run_times": ["rev-vdW-DF2 single points on a crystal at several volumes in VASP, 3 runs (1 to 6 atoms): 395 to 784 s each on 16 vCPUs (AMD EPYC).", "RPBE single points on a crystal at several volumes in VASP, 3 runs (1 to 6 atoms): 21 to 281 s each on 16 vCPUs (AMD EPYC).", "BEEF-vdW single points on a crystal at several volumes in VASP, 3 runs (1 to 6 atoms): 228 to 917 s each on 16 vCPUs (AMD EPYC, Intel Xeon).", "r²SCAN+rVV10 single points on a crystal at several volumes in VASP, 3 runs (1 to 6 atoms): 94 to 1,004 s each on 16 vCPUs (AMD EPYC).", "a search with the learned potential PET-MAD, 5 runs (54 atoms): 38 to 85 s each on 16 vCPUs (AMD EPYC, Intel Xeon).", "rev-vdW-DF2 relaxation of a slab in VASP, with the learned potential PET-MAD choosing the steps, 7 runs (54 atoms): 399 to 732 s each on 16 vCPUs (AMD EPYC).", "rev-vdW-DF2 single point on a slab in VASP, with Bader's charges by critic2, 6 runs (54 atoms): 620 to 768 s each on 16 vCPUs (AMD EPYC).", "RPBE, BEEF-vdW and r²SCAN+rVV10 single points on a slab in VASP, 5 runs (54 atoms): 1,650 to 3,840 s each on 16 vCPUs (AMD EPYC, Intel Xeon).", "rev-vdW-DF2 test for spin in VASP, 5 runs (54 atoms): 921 to 3,758 s each on 16 vCPUs (AMD EPYC)."]}